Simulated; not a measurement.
{"material": "Al(111) on NiSi(210) (MnP structure)", "family": "metal films on ceramics with which they would react", "design": {"metal": "Al(111)", "substrate": "NiSi(210)"}, "interface": "Al(111) on NiSi(210) (MnP structure)", "metal_structure": "fcc", "model": "A clean film on a clean face, at 0 K. It is strained to a common cell with at least six of its atoms to a layer, and never to a smaller one or a multiple of that, even where the two lattices match, so it usually meets the face at many different sites. The work of adhesion is the work to part them, or twice the metal's surface energy if that is less. The contact angle follows from it by the Young–Dupré equation.", "method": "r²SCAN+rVV10 with PAW at 450 eV, in the DFT code. The learned potential PET-MAD searched for the face's reconstruction and the film's placing, and DFT relaxed the lowest that it found, with the ceramic's lower half held and the film's outer layers rigid. There is no dipole correction. Each material's crystal and surface energy, and an insulator's band edges, were calculated once beforehand, and aren't among this design's timed runs.", "check_against_measurements": {"summary": "This method failed its check. On 45 pairs that would react, changes in the work of adhesion were 1.3 J/m² from those of liquid drops, mostly read at second hand, where 0.45 was allowed and predicting none gives 0.94. Under half of the large changes had the right sign. The drops' works were divided by 0.78, for temperature. A real drop lies on the products of its reaction, while this film lies on the unreacted crystal. The angle was not scored, and the height and any barrier are unchecked.", "properties": {}}, "caution": "Some of these results are doubtful; see the notes after them.", "work_of_adhesion_J_per_m2": 2.06, "work_to_part_J_per_m2": 2.39, "work_to_part_before_sides_relax_J_per_m2": 2.86, "work_to_part_by_PET_MAD_J_per_m2": 2.08, "given_back_as_sides_relax_J_per_m2": {"film": 0.29, "ceramic": 0.18}, "contact_angle_degrees": 0, "metal_surface_energy_J_per_m2": 1.03, "ceramic_surface_energy_mean_of_both_faces_J_per_m2": 2.23, "first_layer_above_highest_ceramic_atom_angstrom": 1.8, "first_layer_to_nearest_ceramic_atom": {"Al–Si": {"least_angstrom": 2.46, "mean_angstrom": 2.7, "film_atoms": 14, "film_atoms_near_the_least": 11, "near_means_within_angstrom": 0.35}, "Al–Ni": {"least_angstrom": 2.38, "mean_angstrom": 2.62, "film_atoms": 14, "film_atoms_near_the_least": 11, "near_means_within_angstrom": 0.35}}, "in_the_top_angstrom_of_a_cell_of_the_bare_face": "2 Si and 2 Ni", "area_angstrom2": 93.3, "film_principal_strains": [0.0245, -0.0566], "angle_as_laid_between_film_shortest_in_plane_bond_and_face_shortest_repeat_degrees": 0.0, "k_mesh": [5, 2, 1], "crystals": ["NiSi is indexed in Pnma, with a = 5.106 Å, b = 3.337 Å, c = 5.549 Å, as DFT relaxed it. It started from the Crystallography Open Database's entry 2300558, which PET-MAD relaxed first."], "structure_relaxed_by_PET_MAD": {"cell_angstrom": [[0.0, 5.549, 0.0], [-16.806, 0.0, 0.0], [0.0, 0.0, 29.45]], "elements": ["Si", "Si", "Si", "Si", "Ni", "Ni", "Ni", "Ni", "Ni", "Ni", "Ni", "Ni", "Si", "Si", "Si", "Si", "Si", "Si", "Si", "Si", "Ni", "Ni", "Ni", "Ni", "Ni", "Ni", "Ni", "Ni", "Si", "Si", "Si", "Si", "Si", "Si", "Si", "Si", "Ni", "Ni", "Ni", "Ni", "Ni", "Ni", "Ni", "Ni", "Si", "Si", "Si", "Si", "Si", "Si", "Si", "Si", "Ni", "Ni", "Ni", "Ni", "Ni", "Ni", "Ni", "Ni", "Si", "Si", "Si", "Si", "Si", "Si", "Si", "Si", "Ni", "Ni", "Ni", "Ni", "Ni", "Ni", "Ni", "Ni", "Si", "Si", "Si", "Si", "Al", "Al", "Al", "Al", "Al", "Al", "Al", "Al", "Al", "Al", "Al", "Al", "Al", "Al", "Al", "Al", "Al", "Al", "Al", "Al", "Al", "Al", "Al", "Al", "Al", "Al", "Al", "Al", "Al", "Al", "Al", "Al", "Al", "Al", "Al", "Al", "Al", "Al", "Al", "Al", "Al", "Al", "Al", "Al", "Al", "Al", "Al", "Al", "Al", "Al", "Al", "Al", "Al", "Al", "Al", "Al"], "positions_angstrom": [[-2.655, 2.029, 5.5], [-11.058, 2.029, 5.5], [-6.857, 0.744, 5.5], [-15.26, 0.744, 5.5], [-4.656, 1.026, 5.808], [-13.059, 1.026, 5.808], [-0.455, 1.747, 5.809], [-8.858, 1.747, 5.809], [-5.926, 4.63, 6.818], [-14.329, 4.63, 6.818], [-1.725, 3.692, 6.818], [-10.128, 3.692, 6.818], [-7.805, 3.372, 6.86], [-16.208, 3.372, 6.86], [-3.604, 4.95, 6.86], [-12.006, 4.95, 6.86], [-5.48, 2.402, 7.312], [-13.883, 2.402, 7.312], [-1.278, 0.37, 7.312], [-9.682, 0.37, 7.312], [-7.364, 1.062, 7.772], [-15.767, 1.062, 7.772], [-3.162, 1.711, 7.771], [-11.566, 1.711, 7.771], [-0.192, 4.503, 8.78], [-8.595, 4.503, 8.78], [-4.393, 3.82, 8.78], [-12.796, 3.82, 8.78], [-2.095, 3.237, 9.03], [-10.498, 3.237, 9.03], [-6.296, 5.085, 9.03], [-14.699, 5.085, 9.03], [-8.058, 2.309, 9.457], [-16.462, 2.309, 9.457], [-3.857, 0.465, 9.457], [-12.26, 0.465, 9.457], [-1.559, 1.045, 9.715], [-9.962, 1.045, 9.715], [-5.76, 1.729, 9.715], [-14.164, 1.729, 9.715], [-2.829, 4.504, 10.837], [-11.242, 4.499, 10.833], [-7.028, 3.809, 10.818], [-15.44, 3.824, 10.84], [-4.708, 3.202, 11.057], [-13.117, 3.198, 11.057], [-0.503, 5.137, 11.063], [-8.91, 5.111, 11.024], [-2.255, 2.326, 11.488], [-10.687, 2.297, 11.477], [-6.458, 0.448, 11.463], [-14.87, 0.465, 11.482], [-4.156, 1.033, 11.733], [-12.574, 1.041, 11.791], [0.038, 1.748, 11.78], [-8.396, 1.705, 11.717], [-5.414, 4.466, 12.795], [-13.773, 4.498, 12.782], [-1.172, 3.849, 12.788], [-9.567, 3.809, 12.72], [-7.31, 3.146, 13.114], [-15.731, 3.238, 13.238], [-3.159, 5.136, 13.216], [-11.505, 5.095, 13.199], [-5.001, 2.183, 13.553], [-13.336, 2.289, 13.637], [-0.789, 0.554, 13.616], [-9.155, 0.464, 13.593], [-6.906, 0.982, 13.653], [-15.244, 1.045, 13.745], [-2.682, 1.802, 13.756], [-11.025, 1.732, 13.765], [-8.027, 4.453, 14.802], [-16.614, 4.574, 14.987], [-4.081, 3.753, 14.881], [-12.301, 3.832, 14.976], [-1.857, 3.595, 14.924], [-10.019, 3.4, 14.88], [-5.816, 5.203, 15.009], [-14.328, 4.908, 14.936], [-15.422, 4.302, 17.143], [-15.431, 7.116, 16.07], [-17.734, 5.845, 16.825], [-20.189, 4.84, 16.93], [-17.638, 8.496, 17.079], [-20.116, 7.416, 16.236], [-22.58, 6.512, 17.118], [-25.169, 5.548, 16.907], [-22.57, 9.116, 16.891], [-25.135, 8.268, 16.756], [-27.562, 6.876, 16.209], [-13.026, 5.618, 16.999], [-27.611, 9.745, 17.088], [-13.153, 8.277, 16.983], [-13.789, 4.262, 19.286], [-13.832, 7.04, 19.35], [-16.215, 5.883, 19.244], [-18.596, 4.65, 19.212], [-16.204, 8.614, 19.407], [-18.638, 7.415, 19.327], [-21.004, 6.256, 19.336], [-23.431, 5.104, 19.252], [-20.995, 9.022, 19.238], [-23.433, 7.915, 19.325], [-25.833, 6.719, 19.305], [-28.214, 5.489, 19.381], [-25.819, 9.478, 19.178], [-28.213, 8.207, 19.256], [-12.209, 4.106, 21.647], [-12.209, 6.881, 21.647], [-14.61, 5.692, 21.647], [-17.011, 4.503, 21.647], [-14.61, 8.466, 21.647], [-17.011, 7.277, 21.647], [-19.412, 6.088, 21.647], [-21.813, 4.899, 21.647], [-19.412, 8.863, 21.647], [-21.813, 7.674, 21.647], [-24.214, 6.485, 21.647], [-26.614, 5.296, 21.647], [-24.214, 9.259, 21.647], [-26.614, 8.07, 21.647], [-15.41, 4.371, 23.95], [-15.41, 7.145, 23.95], [-17.811, 5.956, 23.95], [-20.212, 4.767, 23.95], [-17.811, 8.73, 23.95], [-20.212, 7.542, 23.95], [-22.613, 6.352, 23.95], [-25.014, 5.163, 23.95], [-22.613, 9.127, 23.95], [-25.014, 7.938, 23.95], [-27.415, 6.749, 23.95], [-13.01, 5.56, 23.95], [-27.415, 9.523, 23.95], [-13.01, 8.334, 23.95]]}, "structure_relaxed_by_DFT": {"cell_angstrom": [[0.0, 5.549, 0.0], [-16.806, 0.0, 0.0], [0.0, 0.0, 29.45]], "elements": ["Si", "Si", "Si", "Si", "Ni", "Ni", "Ni", "Ni", "Ni", "Ni", "Ni", "Ni", "Si", "Si", "Si", "Si", "Si", "Si", "Si", "Si", "Ni", "Ni", "Ni", "Ni", "Ni", "Ni", "Ni", "Ni", "Si", "Si", "Si", "Si", "Si", "Si", "Si", "Si", "Ni", "Ni", "Ni", "Ni", "Ni", "Ni", "Ni", "Ni", "Si", "Si", "Si", "Si", "Si", "Si", "Si", "Si", "Ni", "Ni", "Ni", "Ni", "Ni", "Ni", "Ni", "Ni", "Si", "Si", "Si", "Si", "Si", "Si", "Si", "Si", "Ni", "Ni", "Ni", "Ni", "Ni", "Ni", "Ni", "Ni", "Si", "Si", "Si", "Si", "Al", "Al", "Al", "Al", "Al", "Al", "Al", "Al", "Al", "Al", "Al", "Al", "Al", "Al", "Al", "Al", "Al", "Al", "Al", "Al", "Al", "Al", "Al", "Al", "Al", "Al", "Al", "Al", "Al", "Al", "Al", "Al", "Al", "Al", "Al", "Al", "Al", "Al", "Al", "Al", "Al", "Al", "Al", "Al", "Al", "Al", "Al", "Al", "Al", "Al", "Al", "Al", "Al", "Al", "Al", "Al"], "positions_angstrom": [[-2.655, 2.029, 5.5], [-11.058, 2.029, 5.5], [-6.857, 0.744, 5.5], [-15.26, 0.744, 5.5], [-4.656, 1.026, 5.808], [-13.059, 1.026, 5.808], [-0.455, 1.747, 5.809], [-8.858, 1.747, 5.809], [-5.926, 4.63, 6.818], [-14.329, 4.63, 6.818], [-1.725, 3.692, 6.818], [-10.128, 3.692, 6.818], [-7.805, 3.372, 6.86], [-16.208, 3.372, 6.86], [-3.604, 4.95, 6.86], [-12.006, 4.95, 6.86], [-5.48, 2.402, 7.312], [-13.883, 2.402, 7.312], [-1.278, 0.37, 7.312], [-9.682, 0.37, 7.312], [-7.364, 1.062, 7.772], [-15.767, 1.062, 7.772], [-3.162, 1.711, 7.771], [-11.566, 1.711, 7.771], [-0.192, 4.503, 8.78], [-8.595, 4.503, 8.78], [-4.393, 3.82, 8.78], [-12.796, 3.82, 8.78], [-2.095, 3.237, 9.03], [-10.498, 3.237, 9.03], [-6.296, 5.085, 9.03], [-14.699, 5.085, 9.03], [-8.058, 2.309, 9.457], [-16.462, 2.309, 9.457], [-3.857, 0.465, 9.457], [-12.26, 0.465, 9.457], [-1.559, 1.045, 9.715], [-9.962, 1.045, 9.715], [-5.76, 1.729, 9.715], [-14.164, 1.729, 9.715], [-2.83, 4.506, 10.836], [-11.241, 4.502, 10.83], [-7.026, 3.806, 10.814], [-15.443, 3.819, 10.84], [-4.704, 3.197, 11.047], [-13.12, 3.199, 11.049], [-0.506, 5.139, 11.054], [-8.908, 5.114, 11.016], [-2.265, 2.319, 11.492], [-10.695, 2.294, 11.476], [-6.466, 0.452, 11.459], [-14.879, 0.459, 11.467], [-4.162, 1.029, 11.73], [-12.585, 1.038, 11.779], [0.031, 1.746, 11.768], [-8.399, 1.714, 11.71], [-5.419, 4.469, 12.77], [-13.786, 4.497, 12.774], [-1.17, 3.842, 12.768], [-9.581, 3.813, 12.711], [-7.307, 3.149, 13.099], [-15.733, 3.231, 13.228], [-3.152, 5.129, 13.199], [-11.513, 5.096, 13.182], [-5.0, 2.201, 13.544], [-13.333, 2.304, 13.619], [-0.786, 0.538, 13.614], [-9.161, 0.464, 13.574], [-6.905, 0.982, 13.647], [-15.232, 1.039, 13.708], [-2.684, 1.786, 13.761], [-11.032, 1.728, 13.753], [-8.041, 4.453, 14.764], [-16.606, 4.55, 14.98], [-4.078, 3.766, 14.85], [-12.293, 3.834, 14.952], [-1.856, 3.576, 14.888], [-10.016, 3.384, 14.867], [-5.842, 5.17, 14.985], [-14.321, 4.926, 14.926], [-15.398, 4.386, 17.138], [-15.418, 7.238, 15.984], [-17.697, 5.931, 16.792], [-20.132, 4.848, 16.89], [-17.634, 8.61, 17.066], [-20.102, 7.5, 16.334], [-22.568, 6.51, 17.092], [-25.111, 5.497, 16.898], [-22.52, 9.136, 16.902], [-25.092, 8.252, 16.729], [-27.507, 6.853, 16.209], [-13.0, 5.613, 16.975], [-27.585, 9.717, 17.071], [-13.126, 8.292, 16.97], [-13.786, 4.253, 19.284], [-13.83, 7.026, 19.333], [-16.224, 5.888, 19.274], [-18.594, 4.661, 19.211], [-16.203, 8.62, 19.385], [-18.636, 7.423, 19.286], [-20.997, 6.248, 19.312], [-23.416, 5.101, 19.24], [-20.985, 9.011, 19.217], [-23.432, 7.91, 19.315], [-25.834, 6.708, 19.28], [-28.209, 5.477, 19.362], [-25.804, 9.466, 19.174], [-28.204, 8.199, 19.255], [-12.227, 4.095, 21.642], [-12.227, 6.87, 21.642], [-14.628, 5.68, 21.642], [-17.029, 4.491, 21.642], [-14.628, 8.455, 21.642], [-17.029, 7.266, 21.642], [-19.43, 6.077, 21.642], [-21.83, 4.888, 21.642], [-19.43, 8.851, 21.642], [-21.83, 7.662, 21.642], [-24.231, 6.473, 21.642], [-26.632, 5.284, 21.642], [-24.231, 9.248, 21.642], [-26.632, 8.058, 21.642], [-15.428, 4.359, 23.945], [-15.428, 7.134, 23.945], [-17.829, 5.945, 23.945], [-20.23, 4.756, 23.945], [-17.829, 8.719, 23.945], [-20.23, 7.53, 23.945], [-22.631, 6.341, 23.945], [-25.032, 5.152, 23.945], [-22.631, 9.115, 23.945], [-25.032, 7.926, 23.945], [-27.432, 6.737, 23.945], [-13.027, 5.548, 23.945], [-27.432, 9.512, 23.945], [-13.027, 8.323, 23.945]]}, "work_of_adhesion_is_capped": "The calculated work to part is larger than the metal's own work of cohesion, so the work of adhesion is the latter. The work to part is the interface's, and a margin of under about 0.1 J/m² doesn't settle which would break first.", "notes_on_the_results": {"warnings": ["The first layer has been pulled out of shape. For 1 of its 14 Al, the nearest atom of the film's other layers is 3.65 Å away, against 2.77 Å as it was laid. Parting the film just behind that layer wasn't calculated.", "By PET-MAD's energies of known phases, these two would react, by 0.19 eV an atom. This is their contact before any new phase has grown."]}, "run_times": ["search of a film's placings with PET-MAD (136 atoms): 127 s on 16 vCPUs (AMD EPYC).", "r²SCAN+rVV10 relaxation of a slab, 5 runs (56 to 136 atoms): 30 to 590 s each on 16 vCPUs (AMD EPYC, Intel Xeon)."]}